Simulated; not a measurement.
{"series": "Ir(cyclo[CCHCHCHCH])(CH2CHCHCH2)* → Ir(CH2CHCHCH2)* + cyclo[CCHCHCHCH]*, on the clean faces of conductors", "what_changes": "the face", "about": "These values are gathered from the members' own records, and the series may have further members that aren't given here. A pair of members is compared in the methods that have both. The methods disagree on it if two put it in opposite orders, each by more than any stated margin, and it's otherwise too close to tell if one is within that margin. Signs are counted likewise. A percentage is null where the mean size is within the margin. Agreement between methods doesn't show that they're right.", "quantities": [{"quantity": "the reaction's energy, in eV", "methods_and_checks": ["Plane-wave PAW DFT. rev-vdW-DF2 made the structures and vibrations, from starts that learned potentials proposed, and r²SCAN+rVV10, optB88-vdW and RPBE are single points on those structures. optB88-vdW is close kin to rev-vdW-DF2, so their agreement shows little, and RPBE has no dispersion, so it binds large fragments too weakly. A star marks what is adsorbed. Each fragment is alone in its cell on a clean face, where a film that grows is crowded and rough. Energies are electronic, with no zero-point energy unless they say so. Against 9 binding energies of H, O and small molecules on Ru, Rh and Ir, derived from measurements, the mean absolute error was 0.33 eV (29% of the mean size) in rev-vdW-DF2, 0.49 (43%) in r²SCAN+rVV10, 0.33 (29%) in optB88-vdW and 0.29 (25%) in RPBE. In rev-vdW-DF2, all of them were too strong. RPBE's error is mostly that of NH₃ and two alkanes, which it binds too weakly or not at all. In rev-vdW-DF2, 7 differences between them of over 0.2 eV (0.61 on average) were 25% off, and 100% had the right sign. So rev-vdW-DF2 missed our pass mark (0.2 eV and 25%, with differences under 50% off and 85% right in sign). Trends between faces are barely tested. No measured case had a halogen, a precursor or a large ligand, or was on Mo or a compound. In all 26 whole reactions that were checked against tabulated enthalpies (of metal halides, carbonyls and RuO₄), all four methods put the way from the gaseous precursor to the film too far uphill, by a mean 1.6 to 1.9 eV a molecule (47% to 57% of the mean size). Their spread doesn't show this error, and how it's shared among the steps is unknown."], "members": [{"member": "Ir(100)", "note": "Ir(cyclo[CCHCHCHCH])(CH2CHCHCH2)* has a ring that lies on the slab, and holds its Ir by only one carbon, so it's well on the way to splitting.", "rev-vdW-DF2": 0.39, "r²SCAN+rVV10": 0.4, "optB88-vdW": 0.34, "RPBE": 0.31}, {"member": "Ir(111)", "note": "Ir(cyclo[CCHCHCHCH])(CH2CHCHCH2)* has a ring that lies on the slab, and holds its Ir by only one carbon, so it's well on the way to splitting.", "rev-vdW-DF2": 0.76, "r²SCAN+rVV10": 0.91, "optB88-vdW": 0.7, "RPBE": 0.2}, {"member": "Ir(211)", "note": "Ir(cyclo[CCHCHCHCH])(CH2CHCHCH2)* has a ring that lies on the slab, and holds its Ir by only one carbon, so it's well on the way to splitting.", "rev-vdW-DF2": 0.13, "r²SCAN+rVV10": 0.0, "optB88-vdW": 0.2, "RPBE": 0.37}], "agreement": {"margin": 0.05, "all methods but RPBE": {"on_each_member's_sign": {"agree": 2, "disagree": 0, "too_close_to_tell": 1}, "on_each_pair's_order": {"agree": 3, "disagree": 0}}, "all methods": {"on_each_member's_sign": {"agree": 2, "disagree": 0, "too_close_to_tell": 1}, "on_each_pair's_order": {"agree": 0, "disagree": 3}}, "r²SCAN+rVV10 against rev-vdW-DF2": {"on_each_member's_sign": {"agree": 2, "disagree": 0, "too_close_to_tell": 1}, "on_each_pair's_order": {"agree": 3, "disagree": 0}, "mean_difference": 0.01, "mean_absolute_difference_as_percent_of_the_mean_size": 22.7, "mean_absolute_difference_in_changes_between_members_as_percent_of_their_mean_size": 44.4}, "optB88-vdW against rev-vdW-DF2": {"on_each_member's_sign": {"agree": 3, "disagree": 0}, "on_each_pair's_order": {"agree": 3, "disagree": 0}, "mean_difference": -0.0133, "mean_absolute_difference_as_percent_of_the_mean_size": 14.1, "mean_absolute_difference_in_changes_between_members_as_percent_of_their_mean_size": 20.6}, "RPBE against rev-vdW-DF2": {"on_each_member's_sign": {"agree": 3, "disagree": 0}, "on_each_pair's_order": {"agree": 0, "disagree": 3}, "mean_difference": -0.133, "mean_absolute_difference_as_percent_of_the_mean_size": 68.8, "mean_absolute_difference_in_changes_between_members_as_percent_of_their_mean_size": 127.0}}}, {"quantity": "the barrier, as the rise from the reactants to the highest of them, the top and the products, in eV", "methods_and_checks": ["Plane-wave PAW DFT. rev-vdW-DF2 made the structures and vibrations, from starts that learned potentials proposed, and r²SCAN+rVV10, optB88-vdW and RPBE are single points on those structures. optB88-vdW is close kin to rev-vdW-DF2, so their agreement shows little, and RPBE has no dispersion, so it binds large fragments too weakly. A star marks what is adsorbed. Each fragment is alone in its cell on a clean face, where a film that grows is crowded and rough. Energies are electronic, with no zero-point energy unless they say so. Against 15 barriers of small molecules on Ru, Rh, Ir and NiAl, derived from measurements (three are those of functionals that match molecular beams, one of them RPBE), the mean absolute error was 0.41 eV (46% of the mean size) in rev-vdW-DF2, 0.50 (55%) in r²SCAN+rVV10, 0.35 (39%) in optB88-vdW and 0.16 (18%) in RPBE. On average rev-vdW-DF2 put the 7 from the gas 0.56 eV (77%) too low, the 5 splittings on the surface 0.29 eV (31%) too low and the 3 recombinations 0.28 eV (22%) too high. In rev-vdW-DF2, 29 differences between them of over 0.2 eV (0.87 on average) were 58% off, and 86% had the right sign. So rev-vdW-DF2 missed our pass mark (0.2 eV and 25%, with differences under 50% off and 85% right in sign). RPBE met it. Trends between faces are barely tested. No measured case had a halogen, a precursor or a large ligand, or was on Mo or a silicide. In all 26 whole reactions that were checked against tabulated enthalpies (of metal halides, carbonyls and RuO₄), all four methods put the way from the gaseous precursor to the film too far uphill, by a mean 1.6 to 1.9 eV a molecule (47% to 57% of the mean size). Their spread doesn't show this error, and how it's shared among the steps is unknown."], "members": [{"member": "Ir(100)", "note": "Ir(cyclo[CCHCHCHCH])(CH2CHCHCH2)* has a ring that lies on the slab, and holds its Ir by only one carbon, so it's well on the way to splitting.", "rev-vdW-DF2": 0.73, "r²SCAN+rVV10": 0.78, "optB88-vdW": 0.72, "RPBE": 0.85}, {"member": "Ir(111)", "note": "The Ir–C distance is already 2.61 Å in the minimum before this saddle, which is past what counts as a bond. Ir(cyclo[CCHCHCHCH])(CH2CHCHCH2)* has a ring that lies on the slab, and holds its Ir by only one carbon, so it's well on the way to splitting. On a rigid slab the saddle has no imaginary mode, so its lowest one is left out of the rates.", "rev-vdW-DF2": 1.17, "r²SCAN+rVV10": 1.32, "optB88-vdW": 1.05, "RPBE": 0.97}, {"member": "Ir(211)", "note": "Ir(cyclo[CCHCHCHCH])(CH2CHCHCH2)* has a ring that lies on the slab, and holds its Ir by only one carbon, so it's well on the way to splitting.", "r²SCAN+rVV10": 1.59, "optB88-vdW": 1.29, "RPBE": 1.21}]}]}